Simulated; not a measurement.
{"formula": "IrSiS", "space_group": "P2_1", "property": "relaxed structure and formation energy", "method": {"name": "r²SCAN", "program": "our DFT code", "known_error": "On compounds other than oxides and halides in our tests, it missed measured formation enthalpies by 0.06 eV per atom and volumes by 1.6% on average. Its competing phases and elements may have used any of our builds. Put on one zero, their energies agreed within 0.13 meV per atom in nine of ten, but about one magnetic run in fifty ended in another state."}, "notes": ["A learned potential took the relaxation's first steps, and DFT finished it. No distortion of lower symmetry was looked for, except any that an order of spins or orbitals brings, so the crystal may be unstable against one.", "The values with spin–orbit coupling rest on a further run, with no atom moved. All the others leave it out. In our tests on six compounds, our DFT code and VASP differed by 0.01 eV per atom on average in the coupling's effect on the formation energy.", "The hull is built from a list of measured and predicted phases of these elements, in the same method. Most of those were relaxed by a learned potential and then loosely by DFT, which in a few left the potential's cell as it was.", "In our tests the cohesive energies of 22 transition metals missed by 0.4 eV per atom on average, and a compound carries its elements' errors in proportion.", "A label such as Ir1 counts that element's sites, in the structure's order.", "The formation energy is relative to fcc Ir, diamond Si and orthorhombic S₈."], "caution": "Some of these results are doubtful; see the notes after them.", "values": {"formation_energy_eV_per_atom": -0.679, "energy_above_hull_meV_per_atom": 41, "cohesive_energy_eV_per_atom": 5.59, "band_gap_eV": 1.08, "gap_is_direct": false, "least_direct_gap_eV": 1.33, "density_g_per_cm3": 8.84, "volume_Å3_per_atom": 15.8, "magnetic_order": "none", "formation_energy_with_spin_orbit_eV_per_atom": -0.666, "band_gap_with_spin_orbit_eV": 1.0, "least_direct_gap_with_spin_orbit_eV": 1.2, "dimensions_of_bonding": 3, "is_polar": true, "nearest_neighbours_Å": {"Si–S": 2.27, "Ir–Si": 2.31, "Ir–S": 2.34}, "neighbours": {"Ir1": "3 S (1 at 2.34, 1 at 2.40 and 1 at 2.41 Å), 3 Si (1 at 2.36, 1 at 2.40 and 1 at 2.46 Å) and 1 Ir at 2.83 Å", "Ir2": "3 Si (1 at 2.31, 1 at 2.39 and 1 at 2.46 Å), 3 S (1 at 2.35, 1 at 2.38 and 1 at 2.52 Å) and 1 Ir at 2.83 Å", "Si1": "1 S at 2.30 Å and 3 Ir (1 at 2.31, 1 at 2.36 and 1 at 2.39 Å) [1 more S at 3.17 Å]", "Si2": "1 S at 2.27 Å and 3 Ir (1 at 2.40 and 2 at 2.46 Å) [2 more S at 3.11 to 3.14 Å]", "S1": "1 Si at 2.27 Å and 3 Ir (1 at 2.34, 1 at 2.35 and 1 at 2.40 Å)", "S2": "1 Si at 2.30 Å and 3 Ir (1 at 2.38, 1 at 2.41 and 1 at 2.52 Å) [SSiIr₃ tetrahedron, angles 102 to 119°]"}, "shortest_distances_of_other_pairs_Å": {"Si–Si": 3.12}, "lowest_mixture_of_other_formulas": [{"formula": "Ir3Si2", "space_group": "P-3m1", "share_of_atoms": 0.5, "formation_energy_eV_per_atom": -0.68, "structure_is_by_analogy": true}, {"formula": "SiS2", "space_group": "Ibam", "share_of_atoms": 0.4, "formation_energy_eV_per_atom": -0.759, "structure_is_from": "the Materials Project"}, {"formula": "IrS2", "space_group": "Pnma", "share_of_atoms": 0.1, "formation_energy_eV_per_atom": -0.52, "structure_is_from": "the Materials Project"}], "energy_above_that_mixture_meV_per_atom": 17}, "structure": {"cell": {"a": 5.876, "b": 5.864, "c": 5.974, "beta": 112.9}, "sites": [["Ir", "2a", 0.2221, 0, 0.4557], ["Ir", "2a", 0.2284, 0.5012, 0.956], ["Si", "2a", 0.162, 0.8666, 0.0631], ["Si", "2a", 0.3447, 0.3718, 0.3783], ["S", "2a", 0.1656, 0.6138, 0.5585], ["S", "2a", 0.3459, 0.1054, 0.877]], "relaxed_in": "r²SCAN", "before_relaxation": {"source": "a calculated one from the Alexandria database", "space_group": "P2_1", "cell": {"a": 5.9, "b": 5.894, "c": 6.004, "beta": 112.79}, "sites": [["Ir", "2a", 0.2217, 0, 0.4558], ["Ir", "2a", 0.2302, 0.5003, 0.9549], ["Si", "2a", 0.1613, 0.8662, 0.0625], ["Si", "2a", 0.3457, 0.371, 0.377], ["S", "2a", 0.1666, 0.6144, 0.5573], ["S", "2a", 0.3451, 0.1068, 0.8763]]}}, "notes_on_the_results": {"notes": ["Through its 3 S, each Ir shares corners with 6 Ir (Ir–S–Ir 74 to 123°). That count leaves out Si.", "The crystal lies 41 meV per atom above another structure of this formula, one built by analogy with a form of IrSiTe, in space group P2_1/c. That structure has a formation energy of −0.720 eV per atom and 15.9 Å³ per atom, and is listed with 12 atoms in its primitive cell. On its own mesh of k-points, that structure's gap is 1.4 eV in r²SCAN.", "The relaxed crystal is itself among the listed phases, one from Alexandria.", "No moments survive from a start with parallel spins.", "The band gap is indirect, from a point near k = (0.02, 0.47, −0.5) to Γ. The least direct gap lies at a point near k = (0.2, 0.42, −0.5). Here k is in the reciprocal axes of the conventional cell.", "At its size, the gap in r²SCAN is typically 20 to 40% too narrow, by our tests, and can be under half the real one."]}, "run_times": {"relaxation_and_ground_state": ["The learned potential PET-MAD, first guess at the structure, which DFT may not use (12 atoms): 10 s on 4 vCPUs (Intel Xeon).", "Our DFT code, r²SCAN single point, 3 runs (12 atoms): from 8 s (36 k-points) to 18 s (48 k-points, spin-polarised) on 4 vCPUs (AMD EPYC), summing to 43 s.", "Our DFT code, r²SCAN relaxation (12 atoms, 48 k-points, 7 steps): 21 s on 4 vCPUs (AMD EPYC).", "Our DFT code, r²SCAN single point with band energies (12 atoms, 48 k-points, bands at 127 k-points): 12 s on 16 vCPUs (AMD EPYC).", "Our DFT code, r²SCAN single point with band energies, 3 runs (12 atoms, 48 k-points): from 14 s (bands at 36 k-points) to 19 s (bands at 45 k-points) on 4 vCPUs (AMD EPYC), summing to 49 s.", "Our DFT code, r²SCAN+SOC single point with band energies (12 atoms, 36 k-points, bands at 15 k-points): 10 s on 16 vCPUs (AMD EPYC).", "Together these used 14 vCPU-minutes."]}}